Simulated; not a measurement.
{"reaction": "Se(NMe2)2 → SeH(NMe2) + MeN=CH2", "what": "β-Hydride elimination from NMe2 in bis(dimethylamido)selenium, in the gas", "ligands": {"NMe2": "dimethylamido"}, "about": "Each species is calculated as one uncharged molecule in vacuum, in its lowest form found, whatever its form in a real solid, liquid or vapour. Molecules are chosen to fill series, and some have never been made.", "series": ["β-Hydride elimination from NMe2 in M(NMe2)2, in the gas", "β-Hydride elimination from X in SeX2, in the gas"], "method": {"program": "The DFT code, in Gaussian basis sets, with all electrons and scalar relativity (X2C).", "structures": "Shapes, conformers and spins were searched with the learned potential OrbMol-v2. The lowest few of each spin were then relaxed in PBE0-D3(BJ), which also gave the harmonic vibrations. That used x2c-TZVPPall on C and H, and the energies' basis on other atoms.", "energies": "Single points on those structures, each with a search for lower electronic states, in x2c-TZVPPall (quadruple zeta from K on) with added diffuse functions, and with no counterpoise correction. Open shells are unrestricted, and so is a singlet where that lowers it. Each species has the spin that is lowest in ωB97M-V, which is the main method. ωB97M(2) is a double hybrid.", "CCSD(T)": "On restricted Hartree–Fock orbitals, in x2c-TZVPPall, plus MP2's change on going to x2c-QZVPPall with added diffuse functions. Hf to Hg instead have cc-pwCVTZ-PP and cc-pwCVQZ-PP, with core potentials. The valence is correlated, with any shells just under it, and the rest is frozen. It isn't extrapolated to a complete basis.", "thermal_terms": "An ideal gas at 1 bar, of rigid rotors with PBE0-D3(BJ)'s unscaled harmonic vibrations. The entropy of modes under about 100 cm⁻¹ is damped by Grimme's formula. Only one conformer counts, so entropies and free energies of floppy molecules are rough. All the methods share these terms, and the spin–orbit shift.", "charges_and_bond_orders": "Intrinsic charges and spin populations come from the DFT code's own form of intrinsic atomic orbitals, and bond orders are Wiberg–Mayer indices in similar orbitals.", "spin_orbit_coupling": "Only degenerate radicals' first-order lowering is counted, from their PBE0 orbitals, or for a free atom from the DFT code's built-in PBE atom."}, "check_against_measurements": "This kind of step is unchecked, as the check had no such case. On 16 measured enthalpies of reductive elimination (of H2, CH4, SiH4 or a halogen, mostly from groups 13 and 14), ωB97M-V is off by a mean of 11 kJ/mol (3.7%), and passes the marks that were set beforehand.", "check_of_the_search": "Of 139 random reactions that were searched again, with 2.5 times the effort and other random starts, 0 of 263 species and 2 of 32 saddles came out over 4 kJ/mol lower. The largest fall in a barrier was 41 kJ/mol (13%). The reaction enthalpies moved by a mean of 0.1 kJ/mol (0.04%). That leaves out 1 whose repeat hadn't ended.", "products_less_reactants": {"enthalpy_at_298_K_kJ_per_mol": {"ωB97M-V": 52.8, "PBE0-D3(BJ)": 65.7, "r²SCAN-D4": 58.2, "ωB97M(2)": 56.7, "CCSD(T)": 48.9}, "agreement": "The 5 values agree on its sign. They span 17 kJ/mol, or 32% of ωB97M-V's.", "its_parts_kJ_per_mol": {"ωB97M-V electronic energy": 68.8, "spin–orbit shift": 0.0, "PBE0-D3(BJ) zero-point energy": -16.9, "heating to 298 K": 1.0}, "PBE0-D3(BJ)_entropy_at_298_K_J_per_mol_K": 178, "ωB97M-V_Gibbs_energy_at_1_bar_kJ_per_mol": {"298 K": 0, "500 K": -38, "700 K": -74}, "D3(BJ)_dispersion's_part_of_PBE0's_value_kJ_per_mol": 14.3}, "barrier": {"path": "One step, in the reactant's spin, in which a hydrogen moves from the ligand's β carbon to the centre, through a four-membered ring. No other mechanism was searched, and one may be faster.", "search": "It's the lowest found in 24 tries with the learned potential OrbMol-v2, refined in PBE0-D3(BJ). It was followed downhill to both sides in PBE0-D3(BJ) too.", "check_against_measurements": "This reaction counts as unchecked, as the check had too few cases like it. A check on 9 measured activation energies (of β-hydride elimination from alkyls of B, Al and Ga, and of the decay of SiH4, Si2H6 and GeH4) missed its marks, as only 5 gave a saddle in PBE0. With ωB97M-V added for such saddles, 9 of the same cases give one, and ωB97M-V is off by a mean of 10 kJ/mol (6.3%), and most on Si2H6, whose saddle lies under its products. Its changes between like molecules are 83% off, and too few are clear for a verdict.", "from_the_separate_reactants_to_the_saddle_without_tunnelling": {"enthalpy_at_298_K_kJ_per_mol": {"ωB97M-V": 214.3, "PBE0-D3(BJ)": 185.0, "r²SCAN-D4": 158.3, "ωB97M(2)": 205.7, "CCSD(T)": 191.4}, "agreement": "The 5 values agree on its sign. They span 56 kJ/mol, or 26% of ωB97M-V's.", "its_parts_kJ_per_mol": {"ωB97M-V electronic energy": 232.2, "spin–orbit shift": 0.0, "PBE0-D3(BJ) zero-point energy": -17.9, "heating to 298 K": 0.0}, "PBE0-D3(BJ)_entropy_at_298_K_J_per_mol_K": 14, "ωB97M-V_Gibbs_energy_at_1_bar_kJ_per_mol": {"298 K": 210, "500 K": 208, "700 K": 205}, "D3(BJ)_dispersion's_part_of_PBE0's_value_kJ_per_mol": 5.7}, "saddle_in_PBE0-D3(BJ)": {"imaginary_wavenumber_cm⁻¹": 599, "breaking": [{"bond": "C–H", "length_Å": 1.332, "order": 0.49}, {"bond": "Se–N", "length_Å": 2.493, "order": 0.39}], "forming": [{"bond": "Se–H", "length_Å": 1.776, "order": 0.41}], "moving_hydrogen's_intrinsic_charge_e": 0.09, "centre's_intrinsic_charge_e": 0.23, "atoms_Å": "Se 0.000 0.000 0.000; C 1.863 2.381 1.030; N 0.428 2.223 1.045; C -0.180 2.600 -0.087; H 2.317 2.193 0.047; H 2.110 3.411 1.320; H 2.323 1.716 1.761; H -1.236 2.856 0.006; H -0.333 1.522 -0.853; H 0.377 3.193 -0.824; C -1.193 -2.573 -0.191; N -0.026 -1.752 -0.398; C 1.073 -2.415 -1.050; H -0.946 -3.450 0.418; H -1.963 -1.997 0.318; H -1.596 -2.934 -1.146; H 1.909 -1.727 -1.155; H 0.784 -2.773 -2.047; H 1.402 -3.285 -0.468"}}, "rates": {"method": "Transition-state theory for this one path, with no tunnelling or recrossing. It's capped where the step or its reverse would outrun the collisions of hard spheres 5 Å across. It's the forward rate alone, in the high-pressure limit, so a small molecule at a reactor's pressure can be far slower, and a surface far faster. The rates aren't checked against measurements, and an error of 10 kJ/mol changes one 8-fold at 300 °C. The methods share their entropies, whose error can be tenfold too, and isn't in the spread.", "200 °C": {"log10_of_the_rate_per_s": {"ωB97M-V": -10.0, "PBE0-D3(BJ)": -6.7, "r²SCAN-D4": -3.8, "ωB97M(2)": -9.0, "CCSD(T)": -7.4}, "spread_across_methods_in_powers_of_ten": 6.2, "in_ωB97M-V": {"set_by": "the saddle", "ΔH_kJ_per_mol": 214, "log10_of_the_prefactor_of_exp(−ΔH/RT)_per_s": 13.7}}, "300 °C": {"log10_of_the_rate_per_s": {"ωB97M-V": -5.8, "PBE0-D3(BJ)": -3.1, "r²SCAN-D4": -0.6, "ωB97M(2)": -5.0, "CCSD(T)": -3.7}, "spread_across_methods_in_powers_of_ten": 5.1, "in_ωB97M-V": {"set_by": "the saddle", "ΔH_kJ_per_mol": 214, "log10_of_the_prefactor_of_exp(−ΔH/RT)_per_s": 13.8}}, "400 °C": {"log10_of_the_rate_per_s": {"ωB97M-V": -2.8, "PBE0-D3(BJ)": -0.5, "r²SCAN-D4": 1.6, "ωB97M(2)": -2.1, "CCSD(T)": -1.0}, "spread_across_methods_in_powers_of_ten": 4.3, "in_ωB97M-V": {"set_by": "the saddle", "ΔH_kJ_per_mol": 214, "log10_of_the_prefactor_of_exp(−ΔH/RT)_per_s": 13.8}}}, "species": [{"species": "Se(NMe2)2", "name": "bis(dimethylamido)selenium", "formula": "C4H12N2Se", "spin": "singlet", "starts_relaxed": {"by the learned potential": 32, "by DFT, until clearly higher": 1}, "in_PBE0-D3(BJ)": {"bonds_to_the_centre": [{"ligand": "NMe2", "count": 2, "distances_Å": {"Se–N": 1.828}, "bond_order": 0.93, "relaxed_force_constant_N_per_m": 272, "ligand's_intrinsic_charge_e": -0.22}], "angles_degrees": {"N–Se–N": [110]}, "centre's_charge_e": {"intrinsic": 0.43, "Bader": 0.74}, "dipole_moment_D": 1.86, "highest_filled_level_eV": -6.14, "orbital_gap_eV": 5.87, "zero_point_energy_kJ_per_mol": 432.1, "entropy_at_298_K_J_per_mol_K": 402, "strongest_harmonic_infrared_bands_[cm⁻¹,km/mol]": [[975, 83], [1243, 62], [2980, 82], [2986, 182], [3046, 201]], "atoms_Å": "Se 0.000 0.000 0.000; C 0.972 2.182 -1.487; N -0.054 1.736 -0.572; C -1.347 2.326 -0.830; H 0.740 1.948 -2.537; H 1.084 3.268 -1.407; H 1.923 1.717 -1.232; H -1.276 3.415 -0.739; H -2.071 1.966 -0.100; H -1.727 2.102 -1.838; C 0.485 -1.302 -2.447; N -0.455 -1.129 -1.364; C -1.834 -1.159 -1.793; H 0.396 -0.525 -3.220; H 1.503 -1.290 -2.059; H 0.310 -2.270 -2.930; H -2.492 -1.043 -0.932; H -2.048 -2.123 -2.265; H -2.073 -0.371 -2.523"}}, {"species": "SeH(NMe2)", "name": "(dimethylamido)hydridoselenium", "formula": "C2H7NSe", "spin": "singlet", "starts_relaxed": {"by the learned potential": 24, "by DFT, until clearly higher": 1}, "in_PBE0-D3(BJ)": {"bonds_to_the_centre": [{"ligand": "H", "count": 1, "distances_Å": {"Se–H": 1.487}, "bond_order": 0.94, "relaxed_force_constant_N_per_m": 302, "ligand's_intrinsic_charge_e": 0.02}, {"ligand": "NMe2", "count": 1, "distances_Å": {"Se–N": 1.839}, "bond_order": 0.97, "relaxed_force_constant_N_per_m": 288, "ligand's_intrinsic_charge_e": -0.17}], "angles_degrees": {"H–Se–N": [99]}, "centre's_charge_e": {"intrinsic": 0.14, "Bader": 0.45}, "dipole_moment_D": 1.41, "highest_filled_level_eV": -6.68, "orbital_gap_eV": 6.3, "zero_point_energy_kJ_per_mol": 236.0, "entropy_at_298_K_J_per_mol_K": 319, "strongest_harmonic_infrared_bands_[cm⁻¹,km/mol]": [[841, 33], [1484, 32], [2279, 60], [2967, 130], [3068, 70]], "atoms_Å": "Se 0.000 0.000 0.000; H 0.649 0.147 -1.331; C 1.862 1.828 0.890; N 0.439 1.640 0.706; C -0.175 2.753 0.013; H 2.279 0.991 1.447; H 2.025 2.745 1.465; H 2.407 1.922 -0.062; H 0.236 2.905 -0.998; H -1.249 2.593 -0.072; H -0.002 3.666 0.590"}}, {"species": "MeN=CH2", "name": "N-methylmethanimine", "formula": "C2H5N", "smiles": "C=NC", "spin": "singlet"}], "run_times": ["search over shapes, conformers and spins, with the learned potential OrbMol-v2, 3 runs (8 to 19 atoms): 23 to 105 s each on 4 vCPUs (AMD EPYC, Intel Xeon).", "PBE0-D3(BJ) relaxations and vibrations, in the DFT code (19 atoms): 194 s on 8 vCPUs (AMD EPYC).", "single points in four functionals, with PBE0's charges and bond orders, in the DFT code, 2 runs (19 atoms): 125 to 158 s each on 8 vCPUs (AMD EPYC, Intel Xeon).", "PBE0-D3(BJ) relaxations and vibrations, in the DFT code, 2 runs (8 to 11 atoms): 34 to 122 s each on 4 vCPUs (AMD EPYC).", "single points in four functionals, with PBE0's charges and bond orders, in the DFT code, 2 runs (8 to 11 atoms): 23 to 89 s each on 4 vCPUs (AMD EPYC).", "CCSD(T) in a triple-zeta basis, and MP2 in a quadruple-zeta one, in the DFT code, 3 runs (11 to 19 atoms): 25 to 394 s each on 16 vCPUs (AMD EPYC).", "CCSD(T) in a triple-zeta basis, and MP2 in a quadruple-zeta one, in the DFT code (8 atoms): 6 s on 8 vCPUs (AMD EPYC).", "search for the saddle point, with the learned potential OrbMol-v2 (19 atoms): 417 s on 4 vCPUs (AMD EPYC).", "PBE0-D3(BJ) saddle search and vibrations, in the DFT code (19 atoms): 415 s on 8 vCPUs (AMD EPYC)."]}